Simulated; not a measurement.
{"formula": "Cd2BeO3", "space_group": "Cmc2_1", "property": "point defect", "of": {"defect": "interstitial O"}, "method": {"name": "HSE06 supercell at one k-point, with the atoms held where r²SCAN left them after a search in PBEsol, and corrected for its size", "program": "VASP 6.6.1, with our DFT code for the band gap and the permittivities, and pydefect 0.10.1 for the correction"}, "notes": ["Charges from +2 to −2 were calculated, in a supercell of 72 atoms whose images lie 9.9 Å apart. There, at one mean-value k-point, away from Γ, VASP relaxed 16 defect structures with PBEsol, and then, with r²SCAN, the best at each charge that the defect held. A relaxation stops, often at its first step in the second functional, once it is predicted to gain under 4 meV more in the first or 8 meV in the second, and that gain is counted. One that runs out of steps may have up to 50 meV left. The size correction (after Kumagai and Oba) uses a static permittivity of 9.6 to 14.1 by axis.", "Each charge's spin was chosen at a k-point that splits degenerate levels, and in PBEsol unless another came close there, so a higher one may be the true one. Only its likeliest places were calculated, so a lower one may have been missed. Only the nearest neighbours are listed, so longer bonds may be left out.", "The remaining notes are on the crystal's structure and ground state.", "The gap of an oxide of Zn, Cd, In or tetravalent Sn in r²SCAN is often half the real one."], "caution": "Some of these results are doubtful; see the notes after them.", "structure": {"cell": {"a": 10.066, "b": 5.78, "c": 4.972}, "sites": [["Cd", "8b", 0.1554, 0.186, 0], ["Be", "4a", 0, 0.3484, 0.4795], ["O", "4a", 0, 0.4127, 0.1562], ["O", "8b", 0.1367, 0.1936, 0.5453]], "relaxed_in": "r²SCAN", "starting_structure": "a calculated one from the Alexandria database"}, "values": {"host_band_gap_eV": 2.15, "stable_charges": [1, 0], "transition_levels": [{"charges": "+1/0", "above_valence_band_eV": 0.59, "below_conduction_band_eV": 1.56}]}, "ground_state": {"method": "r²SCAN", "program": "our DFT code", "energy_above_hull_meV_per_atom": 82, "magnetic_order": "none"}, "notes_on_the_results": {"notes": ["VASP then ran HSE06 on two of the defect's structures and on the perfect cell, with the atoms held. Those are the states that were stable in r²SCAN or might become so, and the hybrid hasn't tested any other charge. The valence-band top is the perfect cell's highest level, moved by r²SCAN's step from its k-point to the true top, and the gap of 2.1 eV is HSE06's by our DFT code.", "As the Fermi level rises through the gap, the defect's charge goes from +1 to 0. (+1/0) lies 0.59 eV above the valence-band top and 1.56 eV below the conduction-band bottom. No negative state was found to be stable in the gap.", "Counting from the valence-band top, the study from r²SCAN's energies, in the same gap, has (+1/0) at 0.78 eV.", "At a charge of 0, it has 1 O at 1.47 Å. At a charge of +1, with one unpaired electron and 73% of the atoms' spin on two O, it has 1 O at 1.37 Å, and one Cd atom has moved 0.7 Å away from it.", "At a charge of +1, HSE06 leaves a force of 1.5 eV/Å, net of any in the perfect cell, on an atom, so that state might gain up to some tenths of an eV by relaxing."], "on_the_method": {"known_error": "This sort of defect wasn't checked systematically, but donors' levels deeper than 0.1 eV were 0.3 eV from measured ones on average, and anion vacancies' 0.5 eV."}}, "run_times": {"this_property": ["Our DFT code, r²SCAN single point (12 atoms, 72 k-points): 12 s on 4 vCPUs (Intel Xeon Platinum 8259CL).", "Our DFT code, HSE06 single point with band energies (12 atoms, 150 k-points, bands at 3 k-points): 47 s on 16 vCPUs (AMD EPYC).", "Our DFT code, r²SCAN single point with band energies (12 atoms, 150 k-points, bands at 4 k-points): 7 s on 4 vCPUs (AMD EPYC 9R45).", "Our DFT code, r²SCAN DFPT Γ-point phonons, permittivity and Born charges with their ground state (12 atoms, 160 k-points, further k-points of its own for the field's response): 1.7 min on 16 vCPUs (AMD EPYC).", "pydefect, finite-size charge corrections, 16 runs: 2 to 5 s each on 4 vCPUs, summing to 48 s.", "Its runs, timed or not, include those on the perfect crystal, and the semilocal search for the defect's structures."]}}